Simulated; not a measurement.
{"formula": "BaFe2AsP", "space_group": "I4mm", "property": "relaxed structure and formation energy", "method": {"name": "r²SCAN", "program": "dft", "known_error": "On magnetic metals in our tests, it missed measured formation enthalpies by 0.08 eV per atom and volumes by 2% on average. Its competing phases and elements may have used one too. Put on one zero, their energies agreed within 0.13 meV per atom in nine of ten, but about one magnetic run in fifty ended in another state."}, "notes": ["A learned potential took the relaxation's first steps, and DFT finished it. No distortion of lower symmetry was looked for, except any that an order of spins or orbitals brings, so the crystal may be unstable against one.", "The hull is built from a list of measured and predicted phases of these elements, in the same method. Most of those were relaxed by a learned potential and then loosely by DFT, which in a few left the potential's cell as it was.", "In our tests the cohesive energies of 22 transition metals missed by 0.4 eV per atom on average, and a compound carries its elements' errors in proportion.", "The states at the Fermi level are averaged over about 0.1 eV.", "Our list of phases has no other structure of this formula, so none was compared.", "r²SCAN puts the magnetic metals Cr, Fe and Co too low in energy beside many of their compounds, so one that has been made can seem unstable, most of all where that element is among its competing phases. In our tests, the formation energies of CoSb, Co₂P, Zr₂Co, HfCo₂, FeGe, FeSi and Cr₃Si lay about 0.1 to 0.2 eV per atom above measured ones, but those of Pt's alloys with Cr or Fe (CrPt₃, FePt, FePt₃ and Fe₃Pt) lay about as far below.", "In square sheets of Fe in tetrahedra, r²SCAN gives moments that are too large, and often a gap. Real crystals with such sheets are mostly metals, with smaller moments or, as in FeSe and LiFeAs, no magnetic order.", "r²SCAN can give a metal moments that are too large, or that the real one lacks, and can choose the wrong order."], "caution": "Some of these results are doubtful; see the notes after them.", "structure": {"cell": {"a": 3.97, "c": 12.964}, "sites": [["Ba", "2a", 0, 0, 0], ["Fe", "4b", 0, 0.5, 0.2421], ["As", "2a", 0, 0, 0.3505], ["P", "2a", 0, 0, 0.6482]], "relaxed_in": "r²SCAN", "before_relaxation": {"source": "a calculated one from the Open Quantum Materials Database", "space_group": "I4mm", "cell": {"a": 3.891, "c": 12.449}, "sites": [["Ba", "2a", 0, 0, 0], ["Fe", "4b", 0, 0.5, 0.2407], ["As", "2a", 0, 0, 0.3423], ["P", "2a", 0, 0, 0.6584]]}}, "values": {"formation_energy_eV_per_atom": -0.743, "energy_above_hull_meV_per_atom": 5, "cohesive_energy_eV_per_atom": 4.27, "band_gap_eV": 0.0, "states_at_fermi_level_per_eV_per_atom": 0.1, "unenhanced_sommerfeld_coefficient_mJ_per_K2_per_mol_of_atoms": 0.25, "density_g_per_cm3": 5.77, "volume_Å3_per_atom": 20.43, "magnetic_order": "antiferromagnetic", "kind_of_order_is_decided_in_this_method": true, "net_moment_μB_per_formula_unit": 0.0, "dimensions_of_bonding": 3, "is_polar": true, "nearest_neighbours_Å": {"Fe–P": 2.33, "Fe–As": 2.43, "Ba–P": 3.4}, "neighbours": {"Ba": "4 P at 3.40 Å and 4 As at 3.41 Å [BaP₄As₄ cube]", "Fe": "2 P at 2.33 Å, 2 As at 2.43 Å and 4 Fe at 2.81 Å [FeP₂As₂ tetrahedron, angles 108 to 117°]", "As": "4 Fe at 2.43 Å and 4 Ba at 3.41 Å", "P": "4 Fe at 2.33 Å and 4 Ba at 3.40 Å"}, "shortest_distances_of_other_pairs_Å": {"Ba–Fe": 3.71, "Ba–Ba": 3.97}, "lowest_mixture_of_other_formulas": [{"formula": "BaFe2As2", "space_group": "I4/mmm", "share_of_atoms": 0.5, "formation_energy_eV_per_atom": -0.684, "structure_is_from": "the Materials Project"}, {"formula": "BaFe2P2", "space_group": "I4/mmm", "share_of_atoms": 0.5, "formation_energy_eV_per_atom": -0.812, "structure_is_from": "the Materials Project"}], "energy_above_that_mixture_meV_per_atom": 5}, "notes_on_the_results": {"notes": ["Through its 4 As and 4 P, Ba shares faces with 4 Ba, edges with 4 Ba and 8 Fe, and corners with 16 Fe. Through its 2 As and 2 P, Fe shares edges with 4 Ba and 4 Fe, and corners with 8 Ba and 4 Fe (Fe–P/As–Fe 109 to 117°).", "The formation energy is relative to bcc Ba, ferromagnetic bcc Fe, black As (not its usual form) and black P (measured enthalpies usually start from red P or else from white P, which lies higher).", "In its magnetic order, a distortion strains the crystal by up to 2.1%, which is averaged out in the structure that is given.", "It has no gap, as the valence and conduction bands overlap, by at least 0.35 eV."]}, "run_times": {"relaxation_and_ground_state": ["The learned potential PET-OMat, first guess at the structure, which DFT may not use (5 atoms): 8 s on 4 vCPUs (AMD EPYC).", "r²SCAN single point, 24 runs: from 9 s (5 atoms, 512 k-points, light settings) to 36 s (5 atoms, 972 k-points, spin-polarised) on 4 vCPUs (AMD EPYC), summing to 8.9 min.", "r²SCAN single point, 7 runs (spin-polarised): from 11 s (10 atoms, 288 k-points, light settings) to 32 s (20 atoms, 128 k-points, light settings) on 16 vCPUs (AMD EPYC), summing to 2.6 min.", "r²SCAN relaxation, 2 runs (5 atoms, 400 k-points, spin-polarised): 27 s (5 steps) and 43 s (6 steps) on 4 vCPUs (AMD EPYC).", "r²SCAN relaxation, 3 runs (spin-polarised): from 26 s (10 atoms, 243 k-points, 9 steps) to 61 s (20 atoms, 120 k-points, 8 steps) on 16 vCPUs (AMD EPYC), summing to 1.9 min.", "r²SCAN single point with band energies, 4 runs (10 atoms, 480 k-points, spin-polarised): from 25 s (bands at 18 k-points) to 73 s (bands at 623 k-points) on 16 vCPUs (AMD EPYC), summing to 3.1 min.", "Together these used 2.7 vCPU-hours."]}}